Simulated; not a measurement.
{"material": "PtSn₂ on InGaAs₂(001)", "family": "metallic compounds on III–V and II–VI semiconductors", "design": {"semiconductor": "InGaAs2", "face": "(001)", "contact": "PtSn2"}, "name": "PtSn₂ on InGaAs₂(001)", "semiconductor": "InGaAs2", "semiconductor_face": "(001)", "contact": "PtSn2", "contact_structure": "relaxed from COD 1539835", "contact_space_group": "Fm-3m", "spin": "none, so any magnetic order is left out", "terminating_element": null, "segregated_element": null, "method": "Periodic cells of alternating semiconductor and contact, each with two interfaces and its own orientation of the contact, which takes the strain. The learned potential PET-MAD chose each cell's endings and arrangement. Our DFT code then relaxed all but the semiconductor's middle in r²SCAN (with that build's own PAW datasets, at 570 eV). That build's own runs of the bulk crystals set its energies and levels against tables of the crystals' lattices, energies of formation and HSE06 band edges. Those tables and the comparison with measurements were made beforehand, with older builds of our DFT code. The potential searched the cell twice, on slabs with 6 and with 12 Å of the contact, and the first structure was kept unless the second was over 0.02 J/m² lower by that potential. A barrier joins r²SCAN's Fermi level to the bulk's HSE06 band edges through the electrostatic potential in that middle, with spin–orbit coupling in the valence edge. It and the interface energy are means of the cell's two interfaces. The interface energy is against the bulk semiconductor and the strained contact, whose strain energy is the learned potential's, at the chemical potentials given, which are in the middle of any range that is left free, and against the pure element for any added atoms. That with no reservoir has each cell at the potentials that favour it least, of those that the two crystals allow with the difference between the two mixed elements held as given. A relaxation has settled once its forces are under 0.12 eV/Å and the next step promises under 0.03 eV, or once they are under 0.35 eV/Å and two steps have gained under 0.03 eV.", "check_against_measurements": {"summary": "This method failed its comparison with measurements on such contacts. Against 47 published barriers of cleanly laid contacts on III–V crystals, nearly all pure metals and two on an antimony-covered face, it was 0.30 eV off (root mean square), and 0.19 eV too low on average. The difference between two contacts on one crystal was 0.22 eV off, which is worse than the 0.17 eV of predicting none, though the difference between two semiconductors under one metal did beat that. These compounds, the ordered alloys and interface energies are unchecked. So these values are this method's, and aren't known to be a real contact's.", "properties": {}}, "notes": ["with one cell, the barrier is that of the arrangement found, and another search could give a different one", "arsenic's chemical potential is against its layers as r²SCAN relaxed them, which lie much further apart than in grey arsenic", "every interface is clean and at 0 K; the search lets the outer 3 to 4 Å of each crystal mix, which for a reactive metal can take up most or all of the contact, as that may be only 11 Å thick", "the search is short and can miss the lowest arrangement, and the barriers have no image lowering or band bending", "the k-mesh is shifted to leave out the zone's centre, so states at a band's very edge aren't sampled; a negative barrier means that the Fermi level lies in the band, and its size is rough", "VASP supplied the band edges' small steps from the k-mesh to the true extrema, and the spin–orbit shift", "the two mixed elements' chemical potentials differ as the energies of formation of InAs and GaAs do, or as nearly as the contact allows", "InGaAs₂ is an ordered crystal, which stands for the alloy with equal parts"], "caution": "Some of these results are doubtful; see the notes after them.", "electron_barrier_eV": -0.01, "hole_barrier_eV": 0.53, "hse06_band_gap_eV": 0.52, "interface_energy_J_per_m2": 0.91, "interface_energy_with_no_reservoir_J_per_m2": 1.34, "values_are": "means over the cells", "cells_without_a_result": 0, "barrier_standard_error_eV": 0.14, "barrier_standard_error_is": "from the 0.14 eV by which such a contact's cells usually scatter", "chemical_potentials_against_the_elements_eV": {"In": -0.36, "Ga": -0.49, "As": -0.36, "Pt": -0.78, "Sn": -0.39}, "cells": [{"contact_face": "(100)", "contact_strains_percent": [1.4, 1.4], "area_angstrom2": 86.3, "formula": "As33Ga19In18Pt20Sn32", "electron_barrier_eV": -0.01, "hole_barrier_eV": 0.53, "interface_energy_J_per_m2": 0.91, "rough_electron_barriers_at_the_semiconductors_upper_and_lower_faces_from_the_field_in_its_middle_eV": [0.1, -0.12], "depth_of_the_deepest_atom_whose_bonding_differs_from_the_bulks_angstrom": 4.4, "k_mesh": [4, 4, 1], "largest_force_eV_per_angstrom": 0.056, "relaxation_settled": true, "thickest_mixed_layer_angstrom": 0.0, "contact_atoms": 52, "contact_atoms_over_3.6_angstrom_from_the_semiconductors": 32, "structure_from_the_learned_potential": {"lattice_angstrom": [[4.154, 8.308, 0.0], [-8.308, 4.154, 0.0], [3.68, 3.904, 34.231]], "species": ["Pt", "Pt", "Pt", "Pt", "Sn", "Sn", "Sn", "Sn", "Sn", "Sn", "Sn", "Sn", "Pt", "Pt", "Pt", "Pt", "As", "As", "In", "In", "In", "As", "Ga", "Ga", "Ga", "Ga", "Ga", "As", "As", "As", "As", "As", "In", "In", "In", "In", "In", "As", "As", "As", "As", "As", "Ga", "Ga", "Ga", "Ga", "Ga", "As", "As", "As", "As", "As", "In", "In", "In", "In", "In", "As", "As", "As", "As", "As", "Ga", "Ga", "Ga", "Ga", "Ga", "As", "As", "As", "As", "As", "In", "In", "In", "In", "In", "As", "As", "As", "As", "As", "Ga", "Ga", "Ga", "Ga", "Pt", "Pt", "Pt", "Pt", "Sn", "Sn", "Sn", "Sn", "Sn", "Sn", "Sn", "Sn", "Pt", "Pt", "Pt", "Pt", "Sn", "Sn", "Sn", "Sn", "Sn", "Sn", "Sn", "Sn", "Pt", "Pt", "Pt", "Pt", "Sn", "Sn", "Sn", "Sn", "Sn", "Sn", "Sn", "Sn"], "cartesian_positions_angstrom": [[-4.701, 3.943, -13.234], [-2.576, 8.146, -13.337], [-0.558, 1.875, -13.12], [1.54, 6.052, -13.218], [-4.625, 9.186, -11.758], [-3.647, 6.057, -11.802], [-6.757, 4.969, -11.404], [0.472, 3.99, -11.506], [-1.513, 10.152, -11.669], [2.661, 8.079, -11.507], [-0.518, 7.151, -11.615], [-2.586, 2.921, -11.46], [-5.62, 7.141, -10.238], [-3.565, 11.111, -10.009], [-1.687, 5.194, -10.121], [-3.569, 0.733, -9.962], [-5.087, 9.438, -8.916], [-3.781, 6.088, -8.738], [0.528, 6.004, -8.63], [-7.111, 6.77, -8.039], [-1.224, 10.644, -8.691], [-1.365, 1.634, -8.984], [-4.47, 4.281, -7.166], [-3.953, 8.065, -7.142], [-0.144, -0.221, -7.757], [-1.444, 3.886, -8.048], [0.224, 8.335, -7.462], [-6.581, 4.225, -5.974], [2.218, 4.081, -5.92], [2.166, 8.262, -5.976], [-2.394, 4.153, -5.869], [-1.84, 8.365, -5.999], [-2.077, 10.385, -4.323], [-6.231, 6.231, -4.323], [2.077, 6.231, -4.323], [-2.077, 2.077, -4.323], [-2.077, 6.231, -4.323], [-4.154, 2.077, -2.726], [-4.154, 6.231, -2.726], [-4.154, 10.385, -2.726], [-0.0, 2.077, -2.726], [-0.0, 6.231, -2.726], [-4.154, 4.154, -1.363], [-4.154, 8.308, -1.363], [0.0, 0.0, -1.363], [-0.0, 4.154, -1.363], [-0.0, 8.308, -1.363], [-6.231, 4.154, 0.0], [2.077, 4.154, 0.0], [2.077, 8.308, 0.0], [-2.077, 4.154, 0.0], [-2.077, 8.308, 0.0], [-2.077, 10.385, 1.597], [-6.231, 6.231, 1.597], [2.077, 6.231, 1.597], [-2.077, 2.077, 1.597], [-2.077, 6.231, 1.597], [-4.154, 2.077, 3.195], [-4.154, 6.231, 3.195], [-4.154, 10.385, 3.195], [-0.0, 2.077, 3.195], [-0.0, 6.231, 3.195], [-4.154, 4.154, 4.557], [-4.154, 8.308, 4.557], [0.0, 0.0, 4.557], [-0.0, 4.154, 4.557], [-0.0, 8.308, 4.557], [-6.229, 4.303, 5.927], [2.072, 4.093, 5.924], [2.092, 8.33, 5.946], [-2.055, 4.165, 5.933], [-2.106, 8.163, 5.928], [-2.134, 10.384, 7.222], [1.88, 6.178, 7.447], [-1.809, 2.128, 7.555], [-2.157, 6.131, 7.676], [-6.286, 6.321, 7.732], [0.018, 10.172, 8.737], [-4.226, 10.691, 8.806], [-0.048, 6.06, 9.301], [-4.211, 5.975, 9.389], [0.047, 2.422, 9.52], [-4.846, 3.72, 10.058], [0.553, 8.257, 10.097], [-8.264, 4.235, 10.451], [-3.391, 9.257, 10.516], [0.008, 4.446, 11.229], [-3.99, 7.126, 11.583], [-2.182, 11.195, 11.788], [2.075, 8.76, 11.904], [-1.979, 5.728, 12.738], [-6.228, 7.877, 12.871], [0.975, 6.583, 12.948], [-0.988, 2.669, 12.976], [-5.083, 4.963, 13.01], [-0.028, 10.002, 12.98], [-3.063, 8.975, 13.29], [-4.179, 12.048, 13.338], [-0.95, 7.816, 14.618], [-3.054, 3.767, 14.581], [-7.197, 5.867, 14.679], [-5.24, 9.92, 14.735], [0.044, 9.957, 16.146], [-4.117, 12.042, 16.337], [-2.039, 5.804, 16.143], [-6.205, 7.876, 16.245], [-3.082, 8.897, 16.327], [1.057, 6.842, 16.254], [-5.135, 4.763, 16.193], [-1.008, 2.705, 16.189], [0.036, 4.764, 17.817], [-4.131, 6.842, 17.833], [2.115, 8.92, 17.827], [-2.041, 10.974, 17.83], [1.078, 6.827, 19.473], [-3.111, 8.916, 19.541], [-0.979, 2.677, 19.4], [-5.179, 4.763, 19.355], [-2.035, 5.818, 19.348], [-6.203, 7.888, 19.465], [0.032, 9.935, 19.347], [-4.137, 12.007, 19.517]]}, "structure_relaxed_in_r2scan": {"lattice_angstrom": [[4.154, 8.308, 0.0], [-8.308, 4.154, 0.0], [3.714, 3.902, 34.23]], "species": ["Pt", "Pt", "Pt", "Pt", "Sn", "Sn", "Sn", "Sn", "Sn", "Sn", "Sn", "Sn", "Pt", "Pt", "Pt", "Pt", "As", "As", "In", "In", "In", "As", "Ga", "Ga", "Ga", "Ga", "Ga", "As", "As", "As", "As", "As", "In", "In", "In", "In", "In", "As", "As", "As", "As", "As", "Ga", "Ga", "Ga", "Ga", "Ga", "As", "As", "As", "As", "As", "In", "In", "In", "In", "In", "As", "As", "As", "As", "As", "Ga", "Ga", "Ga", "Ga", "Ga", "As", "As", "As", "As", "As", "In", "In", "In", "In", "In", "As", "As", "As", "As", "As", "Ga", "Ga", "Ga", "Ga", "Pt", "Pt", "Pt", "Pt", "Sn", "Sn", "Sn", "Sn", "Sn", "Sn", "Sn", "Sn", "Pt", "Pt", "Pt", "Pt", "Sn", "Sn", "Sn", "Sn", "Sn", "Sn", "Sn", "Sn", "Pt", "Pt", "Pt", "Pt", "Sn", "Sn", "Sn", "Sn", "Sn", "Sn", "Sn", "Sn"], "cartesian_positions_angstrom": [[-4.759, 3.951, -13.254], [-2.586, 8.146, -13.35], [-0.587, 1.892, -13.194], [1.542, 6.019, -13.267], [-4.633, 9.196, -11.751], [-3.652, 6.05, -11.794], [-6.786, 4.987, -11.379], [0.466, 3.959, -11.504], [-1.524, 10.141, -11.678], [2.65, 8.091, -11.527], [-0.514, 7.117, -11.62], [-2.591, 2.915, -11.445], [-5.601, 7.134, -10.231], [-3.559, 11.132, -10.03], [-1.696, 5.183, -10.128], [-3.582, 0.71, -10.014], [-5.06, 9.433, -8.92], [-3.781, 6.062, -8.724], [0.531, 6.043, -8.626], [-7.086, 6.787, -8.031], [-1.24, 10.618, -8.702], [-1.302, 1.634, -9.018], [-4.486, 4.233, -7.166], [-3.923, 8.056, -7.165], [-0.103, -0.2, -7.747], [-1.374, 3.88, -8.042], [0.243, 8.439, -7.478], [-6.576, 4.217, -5.936], [2.253, 4.083, -5.911], [2.184, 8.272, -5.982], [-2.403, 4.149, -5.879], [-1.817, 8.351, -5.991], [-2.077, 10.385, -4.323], [-6.231, 6.231, -4.323], [2.077, 6.231, -4.323], [-2.077, 2.077, -4.323], [-2.077, 6.231, -4.323], [-4.154, 2.077, -2.726], [-4.154, 6.231, -2.726], [-4.154, 10.385, -2.726], [0.0, 2.077, -2.726], [0.0, 6.231, -2.726], [-4.154, 4.154, -1.363], [-4.154, 8.308, -1.363], [0.0, 0.0, -1.363], [0.0, 4.154, -1.363], [0.0, 8.308, -1.363], [-6.231, 4.154, 0.0], [2.077, 4.154, 0.0], [2.077, 8.308, 0.0], [-2.077, 4.154, 0.0], [-2.077, 8.308, 0.0], [-2.077, 10.385, 1.597], [-6.231, 6.231, 1.597], [2.077, 6.231, 1.597], [-2.077, 2.077, 1.597], [-2.077, 6.231, 1.597], [-4.154, 2.077, 3.195], [-4.154, 6.231, 3.195], [-4.154, 10.385, 3.195], [0.0, 2.077, 3.195], [0.0, 6.231, 3.195], [-4.154, 4.154, 4.557], [-4.154, 8.308, 4.557], [0.0, 0.0, 4.557], [0.0, 4.154, 4.557], [0.0, 8.308, 4.557], [-6.231, 4.308, 5.916], [2.066, 4.093, 5.917], [2.088, 8.339, 5.944], [-2.06, 4.171, 5.922], [-2.103, 8.164, 5.918], [-2.118, 10.388, 7.216], [1.867, 6.18, 7.448], [-1.811, 2.142, 7.566], [-2.148, 6.134, 7.684], [-6.31, 6.322, 7.743], [0.015, 10.204, 8.732], [-4.216, 10.658, 8.772], [-0.044, 6.056, 9.299], [-4.218, 5.998, 9.354], [0.016, 2.385, 9.533], [-4.884, 3.758, 10.057], [0.55, 8.256, 10.068], [-8.256, 4.174, 10.444], [-3.38, 9.249, 10.503], [0.013, 4.452, 11.245], [-3.984, 7.123, 11.574], [-2.174, 11.173, 11.813], [2.067, 8.786, 11.87], [-1.972, 5.746, 12.748], [-6.216, 7.868, 12.839], [1.013, 6.599, 12.95], [-1.013, 2.684, 13.007], [-5.056, 4.958, 13.024], [-0.018, 10.013, 12.995], [-3.042, 8.965, 13.29], [-4.187, 12.056, 13.291], [-0.92, 7.781, 14.64], [-3.07, 3.781, 14.65], [-7.193, 5.868, 14.688], [-5.228, 9.927, 14.748], [0.062, 9.945, 16.144], [-4.121, 12.048, 16.311], [-2.03, 5.795, 16.165], [-6.188, 7.876, 16.241], [-3.063, 8.889, 16.303], [1.073, 6.827, 16.275], [-5.134, 4.776, 16.202], [-1.019, 2.692, 16.205], [0.046, 4.731, 17.836], [-4.11, 6.875, 17.847], [2.122, 8.904, 17.855], [-2.052, 10.966, 17.784], [1.074, 6.83, 19.481], [-3.108, 8.925, 19.534], [-0.97, 2.658, 19.404], [-5.154, 4.749, 19.329], [-2.032, 5.813, 19.34], [-6.184, 7.875, 19.462], [0.022, 9.939, 19.332], [-4.115, 11.995, 19.49]]}}], "notes_on_the_results": {"notes": ["at electron barriers under 0.17 eV the Fermi level is inside r²SCAN's own conduction band, whose electrons may hold the barrier up", "the search could add or remove atoms at the chemical potentials given, as if from a reservoir, and the interface energy includes what that gained; had the two crystals been their only source, with pure elements left over or the alloy's proportions shifted, the same cells would give 1.34 J/m², or less if those elements reacted in turn", "along (001) this ordered alloy is a stack of pure planes, and the search tried only three of each face's four endings, so which parent compound's layer meets the contact, and a surplus of up to a plane, may come from that limit or from only a slight preference", "the calculated gap is 0.2 to 0.4 eV narrower than the measured one"]}, "run_times": ["structure search with the learned potential PET-MAD (138 atoms): 563 s on 16 vCPUs (AMD EPYC).", "structure search with the learned potential PET-MAD (122 atoms): 917 s on 16 vCPUs (AMD EPYC).", "r²SCAN relaxation of a contact's cell in our DFT code (122 atoms): 117 s on 32 vCPUs (Intel Xeon).", "r²SCAN single point of a contact's cell in our DFT code (122 atoms): 813 s on 32 vCPUs (Intel Xeon).", "r²SCAN single point of the bulk semiconductor in our DFT code (4 atoms): 14 s on 16 vCPUs (Intel Xeon).", "r²SCAN single points of the bulk references in our DFT code, 4 runs (1 to 4 atoms): 6 to 32 s each on 8 vCPUs (AMD EPYC, Intel Xeon).", "r²SCAN single points of the bulk references in our DFT code, 3 runs (1 to 4 atoms): 4 to 7 s each on 16 vCPUs (AMD EPYC)."]}